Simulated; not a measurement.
{"formula": "Eu2GeRuO8", "space_group": "P1", "property": "band gap", "method": {"name": "HSE06, without phonons or spin–orbit coupling", "program": "dft", "known_error": "In our one test on a magnet of a 4d or 5d metal HSE06's gap was about 2 eV wider than the measured one, and in 44 magnetic insulators of 3d metals it missed by 0.7 eV on average."}, "notes": ["The least direct gap is taken within one spin.", "HSE06 with spin–orbit coupling isn't set up here for magnets.", "Spin–orbit coupling, which is left out, splits a partly filled f shell, and may change this gap markedly.", "Coordinates of k are in the reciprocal axes of the conventional cell.", "The remaining notes are on the crystal's structure and ground state.", "r²SCAN puts Eu's filled 4f levels too high, which narrows the gap of a compound of divalent Eu or closes it, and its volume can be 5% too small. It also binds trivalent Eu too weakly, by about 0.6 eV for each Eu atom beyond its usual error, in our test against measurement.", "r²SCAN can choose the wrong magnetic order, or give one to a crystal that really has none."], "caution": "Some of these results are doubtful; see the notes after them.", "values": {"band_gap_eV": 2.17, "gap_type": "between opposite spins", "valence_top_at": "zone-boundary point k = (0, 0.5, 0)", "conduction_bottom_at": "zone-boundary point k = (0, 0, 0.5)", "least_direct_gap_eV": 2.38, "least_direct_gap_at": "zone-boundary point k = (0, 0.5, 0)", "band_gap_with_spin_orbit_eV": null}, "structure": {"cell": {"a": 5.018, "b": 5.28, "c": 6.523, "alpha": 110.98, "beta": 108.36, "gamma": 92.4}, "sites": [["Eu", "1a", 0, 0, 0], ["Eu", "1a", 0.2209, 0.7087, 0.4701], ["Ge", "1a", 0.5027, 0.5046, 0.9866], ["Ru", "1a", 0.7411, 0.2492, 0.5412], ["O", "1a", 0.0118, 0.0801, 0.6596], ["O", "1a", 0.2754, 0.6788, 0.8367], ["O", "1a", 0.3258, 0.4117, 0.1482], ["O", "1a", 0.4285, 0.0166, 0.339], ["O", "1a", 0.5974, 0.2025, 0.8007], ["O", "1a", 0.6926, 0.5995, 0.6478], ["O", "1a", 0.8365, 0.7201, 0.1573], ["O", "1a", 0.9096, 0.2956, 0.3396]], "relaxed_in": "r²SCAN", "starting_structure": "a guess, made by putting other elements into another crystal's structure, and relaxing or resizing it with learned potentials"}, "ground_state": {"method": "r²SCAN", "program": "dft", "energy_above_hull_meV_per_atom": 19, "band_gap_eV": 0.16, "magnetic_order": "ferromagnetic", "kind_of_order_is_decided_in_this_method": false}, "notes_on_the_results": {"notes": ["The valence top is in the majority spin, and the conduction bottom in the other.", "HSE06 can hold up moments and open a false gap in a compound of a 4d or 5d metal that is really a metal, as many ruthenates and molybdates are.", "The remaining notes are on the crystal's structure and ground state.", "The crystal's relaxation began in space group C2 with 12 atoms in the primitive cell, and didn't keep that symmetry.", "Its Eu has a moment of about 6 μB, which marks it as trivalent, or nearly so. The real trivalent ion has no moment in its ground state, since its orbital moment, which is left out here, cancels its spin. r²SCAN also puts its one empty majority-spin 4f level at or just above the Fermi level, which closes any real gap or makes it far too narrow.", "The magnetic order is undecided, since an order that lay near or below parallel spins in rougher runs has no final run on this structure.", "The ground state leaves out spin–orbit coupling, which is strong on Ru, and can change or remove the moments, and with them the order and any gap."]}, "run_times": {"this_property": ["HSE06 single point with band energies (12 atoms, 48 k-points, bands at 7 k-points, spin-polarised): 82 s on 16 vCPUs (Intel Xeon)."]}}